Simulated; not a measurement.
{"formula": "Ba2SrZn2P4", "space_group": "C2/m", "property": "band gap", "method": {"name": "HSE06, without phonons or spin–orbit coupling, but for the values that name the coupling", "program": "dft"}, "notes": ["HSE06's band edges were sought on its k-mesh, at points where the ground state's bands lie at or near their edges, and where its own levels pointed to a narrower gap. So a place that symmetry doesn't fix is usually taken from those bands, and is only rough.", "The change that spin–orbit coupling makes to the gap is from HSE06 made self-consistent with it.", "Coordinates of k are in the reciprocal axes of the conventional cell."], "values": {"band_gap_eV": 0.48, "gap_type": "indirect", "valence_top_at": "zone-boundary point k = (1, 0, −0.5)", "conduction_bottom_at": "zone-boundary point k = (0, 0, 0.5)", "least_direct_gap_eV": 0.55, "least_direct_gap_at": "near k = (0.24, 0, −0.48)", "band_gap_with_spin_orbit_eV": 0.48, "least_direct_gap_with_spin_orbit_eV": 0.55}, "structure": {"cell": {"a": 16.114, "b": 4.354, "c": 6.77, "beta": 112.12}, "sites": [["Ba", "4i", 0.1451, 0, 0.5799], ["Sr", "2a", 0, 0, 0], ["Zn", "4i", 0.3314, 0, 0.0373], ["P", "4i", 0.2023, 0, 0.1554], ["P", "4i", 0.4882, 0, 0.3244]], "relaxed_in": "r²SCAN+rVV10", "starting_structure": "a calculated one, made by putting other elements into a structure from the Materials Project or the Crystallography Open Database and relaxing it with the learned potential PET-OMat"}, "ground_state": {"method": "r²SCAN+rVV10", "program": "dft", "energy_above_hull_meV_per_atom": 2, "band_gap_eV": 0.05, "magnetic_order": "none"}, "notes_on_the_results": {"on_the_method": {"known_error": "In our tests on 27 semiconductors to which it gave under 1 eV, HSE06 missed the measured gap by 0.2 eV on average."}}, "run_times": {"this_property": ["HSE06 single point with band energies, 7 runs (9 atoms): from 15 s (36 k-points, bands at 3 k-points) to 28 s (72 k-points, bands at 11 k-points) on 16 vCPUs (AMD EPYC), summing to 2.4 min.", "r²SCAN+SOC single point with band energies (9 atoms, 135 k-points, with a search for the band edges over many further k-points): 21 s on 16 vCPUs (AMD EPYC).", "HSE06+SOC single point with band energies, 4 runs (9 atoms, 36 k-points): from 90 s (bands at 2 k-points) to 2.8 min (bands at 11 k-points) on 16 vCPUs (AMD EPYC), summing to 8.2 min.", "r²SCAN single point, 2 runs (9 atoms): 10 s (48 k-points) and 15 s (200 k-points) on 4 vCPUs (AMD EPYC).", "r²SCAN single point with band energies (9 atoms, 135 k-points, bands at 148 k-points): 14 s on 16 vCPUs (AMD EPYC).", "r²SCAN single point with band energies, 3 runs (9 atoms, 135 k-points): from 13 s (bands at 10 k-points) to 14 s (bands at 20 k-points) on 4 vCPUs (AMD EPYC), summing to 41 s.", "Together these used 3.1 vCPU-hours."]}}